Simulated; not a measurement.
{"formula": "ZnRh2O4", "space_group": "Fd-3m", "property": "point defect", "of": {"defect": "interstitial Zn"}, "method": {"name": "HSE06 supercell at one k-point, with the atoms held where r²SCAN left them after a search in PBEsol, and corrected for its size", "program": "VASP 6.6.1, with our DFT code for the band gap and the permittivities, and pydefect 0.10.1 for the correction"}, "notes": ["Each charge's spin was chosen at a k-point that splits degenerate levels, and in PBEsol unless another came close there, so a higher one may be the true one. Only its likeliest places were calculated, so a lower one may have been missed. Only the nearest neighbours are listed, so longer bonds may be left out.", "In such a compound of Rh, HSE06's gap may be too wide as well as too narrow, and the levels' depths err with it.", "The remaining notes are on the crystal's structure and ground state.", "The gap of an oxide of Zn, Cd, In or tetravalent Sn in r²SCAN is often half the real one."], "caution": "Some of these results are doubtful; see the notes after them.", "values": {"host_band_gap_eV": 2.9, "stable_charges": null, "transition_levels": [{"charges": "+2/-1", "above_valence_band_eV": null, "below_conduction_band_eV": null}]}, "structure": {"origin_choice": 2, "cell": {"a": 8.521}, "sites": [["Zn", "8a", 0.125, 0.125, 0.125], ["Rh", "16d", 0.5, 0.5, 0.5], ["O", "32e", 0.2599, 0.2599, 0.2599]], "relaxed_in": "r²SCAN", "starting_structure": "a measured one from the Crystallography Open Database"}, "ground_state": {"method": "r²SCAN", "program": "our DFT code", "energy_above_hull_meV_per_atom": 0, "magnetic_order": "none"}, "notes_on_the_results": {"notes": ["Charges from +2 to −2 were calculated, in a supercell of 84 atoms whose images lie 10.4 Å apart. There, at one mean-value k-point, away from Γ, VASP relaxed 13 defect structures with PBEsol, and then, with r²SCAN, the best at each charge that the defect held. A relaxation stops, often at its first step in the second functional, once it is predicted to gain under 4 meV more in the first or 8 meV in the second, and that gain is counted. One that runs out of steps may have up to 50 meV left. The size correction (after Kumagai and Oba) uses a static permittivity of 11.0.", "VASP then ran HSE06 on five of the defect's structures and on the perfect cell, with the atoms held. Those are the states that were stable in r²SCAN or might become so, and the hybrid hasn't tested any other charge. The valence-band top is the perfect cell's highest level, moved by r²SCAN's step from its k-point to the true top, and the gap of 2.9 eV is HSE06's by our DFT code.", "As the Fermi level rises through the gap, the defect's charge seems to go from +2 to −1. (+2/−1) isn't settled: at a charge of 0, a further electron may well be held like the one before it, but this method can't show by how much. The charge of −1 may not be stable at all, since the state at a charge of 0 may lie lower.", "Counting from the valence-band top, the study from r²SCAN's energies, in the same gap, has (+2/−1) unsettled at 1.67 eV; (−1/−2) at 2.85 eV.", "At a charge of +2, it has 5 O at 1.90 to 2.27 Å, and one Zn atom has moved 1.4 Å away from it. At a charge of −1, with one unpaired electron and 74% of the atoms' spin on one Rh, it has 4 O at 1.90 to 2.27 Å and 1 Rh at 2.32 Å, and one Rh atom has moved 1.7 Å away from it.", "These further numbers aren't settled. By HSE06's own states, at +2, +1, −1 and −2, (+2/−1) lies 1.09 eV below the conduction-band bottom."], "on_the_method": {"known_error": "This sort of defect wasn't checked systematically, but donors' levels deeper than 0.1 eV were 0.3 eV from measured ones on average, and anion vacancies' 0.5 eV."}}, "run_times": {"this_property": ["Our DFT code, r²SCAN single point (14 atoms, 4×4×4 k-mesh): 4 s on 4 vCPUs (AMD EPYC 9R14).", "Our DFT code, HSE06 single point with band energies (14 atoms, 5×5×5 k-mesh, bands at 3 k-points): 57 s on 16 vCPUs (AMD EPYC).", "Our DFT code, r²SCAN single point with band energies (14 atoms, 5×5×5 k-mesh, bands at 4 k-points): 7 s on 4 vCPUs (AMD EPYC).", "Our DFT code, r²SCAN DFPT Γ-point phonons, permittivity and Born charges with their ground state (14 atoms, 5×5×5 k-mesh, further k-points of its own for the field's response): 37 s on 16 vCPUs (AMD EPYC).", "pydefect, finite-size charge corrections, 27 runs: 2 to 4 s each on 4 vCPUs, summing to 65 s.", "Its runs, timed or not, include those on the perfect crystal, and the semilocal search for the defect's structures."]}}